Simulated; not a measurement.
{"formula": "Pd12CuAu6", "space_group": "R-3", "property": "orbital make-up of the electronic states", "method": {"name": "r²SCAN, with Löwdin's projections of the states", "program": "our DFT code", "known_error": "In our tests on 61 crystals, our DFT code and VASP agreed within 0.05 eV on a centre and 1 point on a share nine times in ten, but another choice of orbitals often changes a share by 10 to 60% of itself, and typically moves a centre by 0.1 eV, or by 0.3 for an early metal's d and 0.7 for a metal's p."}, "notes": ["Our DFT code projects the states on free atoms' orbitals, made orthogonal by Löwdin's method, and our own script averages over energy, so counts and shares are approximate.", "A shell's centre is the mean energy of the middle 80% of its filled states, over all its element's atoms, and its marks are the means around their 10% and 90% points. Its count includes its share of the bonds, so a formally empty shell has one too.", "Energies are from the Fermi level, and states are counted down to −12 eV. A shell may have gaps between its marks, so its centre is a mean and needn't be a level. Weight in a distant band can pull a mark far out, and the centre too.", "Densities of states are of both spins, and are converged to about 5%, except beside narrow peaks and in dips. Those at the Fermi level are averaged over about 0.1 eV, so beside a steep edge they take in its tail.", "The rest of the states lies in shells that aren't named, such as most elements' outer s, or in no orbital, as between the atoms. Most metals' empty p shells aren't projected on, so their neighbours' counts and shares take in part of that weight.", "These states are calculated without spin–orbit coupling, which would split Au 5d."], "caution": "The crystal's structure or ground state is in some doubt; see the notes after the results.", "structure": {"cell": {"a": 12.242, "c": 6.843}, "sites": [["Pd", "18f", 0.0173, 0.1371, 0.6717], ["Pd", "18f", 0.0754, 0.5626, 0.6644], ["Cu", "3a", 0, 0, 0], ["Au", "18f", 0.034, 0.2796, 0.3373]], "relaxed_in": "r²SCAN", "starting_structure": "a calculated one from the Alexandria database"}, "values": {"filled_shells": {"Pd 4d": {"electrons_per_atom": 9.4, "centre_eV": -2.22, "lower_mark_eV": -4.6, "upper_mark_eV": -0.5}, "Cu 3d": {"electrons_per_atom": 9.8, "centre_eV": -1.75, "lower_mark_eV": -3.3, "upper_mark_eV": -0.6}, "Au 5d": {"electrons_per_atom": 9.7, "centre_eV": -4.0, "lower_mark_eV": -5.6, "upper_mark_eV": -1.4}}, "states_at_the_fermi_level_per_eV_per_atom": 0.79, "mean_states_per_eV_per_atom_in_ranges_from_the_fermi_level": {"−1.5 to 0 eV": 1.82, "−0.3 to 0 eV": 1.35, "0 to 0.3 eV": 0.57, "0 to 1.5 eV": 0.33}, "shares_at_the_fermi_level_percent": {"Pd 4d": 82, "Au 5d": 8, "Cu 3d": 2, "the rest": 9}, "states_at_the_fermi_level_per_eV_per_atom_of_its_element": {"Pd 4d": 1.02, "Cu 3d": 0.26, "Au 5d": 0.2}}, "ground_state": {"method": "r²SCAN", "program": "our DFT code", "energy_above_hull_meV_per_atom": 15, "magnetic_order": "ferromagnetic", "kind_of_order_is_decided_in_this_method": false}, "notes_on_the_results": {"notes": ["Within 1.5 eV of the Fermi level the density of states, per eV and atom and averaged over about 0.1 eV, is highest (2.30) at −0.55 eV. Within 1.5 eV of the Fermi level it is lowest (0.22) at +1.45 eV.", "The remaining notes are on the crystal's structure and ground state.", "The magnetic order is undecided, since the lowest states are too close to rank with confidence. DFT often gives a metal weak moments that the real one lacks, so this one's may not be real."]}, "run_times": {"this_property": ["Our DFT code, r²SCAN single point with density of states (19 atoms, 6×6×6 k-mesh, 12×12×12 k-mesh for the density of states, spin-polarised): 6.9 min on 16 vCPUs (Intel Xeon)."]}}